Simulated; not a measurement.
{"series": "Loss of X from MoCl5X as a radical, in the gas", "what_changes": "the ligand X", "about": "These values are gathered from the members' own records, and the series may have further members that aren't given here. A pair of members is compared in the methods that have both. The methods disagree on it if two put it in opposite orders, each by more than any stated margin, and it's otherwise too close to tell if one is within that margin. Signs are counted likewise. A percentage is null where the mean size is within the margin. Agreement between methods doesn't show that they're right.", "quantities": [{"quantity": "the reaction's enthalpy at 298 K, in kJ/mol"}, {"quantity": "the length of the bond that breaks, in Å", "methods_and_checks": ["Relaxed in PBE0-D3(BJ), in the DFT code. On 33 measured gas-phase bond lengths, PBE0-D3(BJ) is off by a mean of 0.009 Å (0.5%), and passes the marks that were set beforehand."], "members": [{"member": "MoMeCl5 (X = Me)", "PBE0-D3(BJ)": 2.15}, {"member": "MoEtCl5 (X = Et)", "PBE0-D3(BJ)": 2.195}, {"member": "Mo(nPr)Cl5 (X = nPr, propyl)", "PBE0-D3(BJ)": 2.209}, {"member": "Mo(iPr)Cl5 (X = iPr, isopropyl)", "PBE0-D3(BJ)": 2.267}, {"member": "Mo(iBu)Cl5 (X = iBu, isobutyl)", "PBE0-D3(BJ)": 2.215}, {"member": "Mo(tBu)Cl5 (X = tBu, tert-butyl)", "PBE0-D3(BJ)": 2.304}, {"member": "Mo(CF3)Cl5 (X = CF3, trifluoromethyl)", "PBE0-D3(BJ)": 2.244}, {"member": "MoPhCl5 (X = Ph)", "PBE0-D3(BJ)": 2.113}, {"member": "MoFCl5 (X = F)", "PBE0-D3(BJ)": 1.845}, {"member": "MoCl6 (X = Cl)", "PBE0-D3(BJ)": 2.279}, {"member": "MoCl5Br (X = Br)", "PBE0-D3(BJ)": 2.432}, {"member": "MoCl5I (X = I)", "PBE0-D3(BJ)": 2.654}, {"member": "MoCl5(NCO) (X = NCO, isocyanato)", "PBE0-D3(BJ)": 1.92}, {"member": "MoCl5(NH2) (X = NH2, amido)", "PBE0-D3(BJ)": 1.928}, {"member": "MoCl5(NHMe) (X = NHMe, methylamido)", "PBE0-D3(BJ)": 1.932}, {"member": "MoCl5(NHtBu) (X = NHtBu, tert-butylamido)", "PBE0-D3(BJ)": 1.916}, {"member": "MoCl5(NMe2) (X = NMe2, dimethylamido)", "PBE0-D3(BJ)": 1.948}, {"member": "MoCl5(NEt2) (X = NEt2, diethylamido)", "PBE0-D3(BJ)": 1.928}, {"member": "MoCl5(NiPr2) (X = NiPr2, diisopropylamido)", "PBE0-D3(BJ)": 1.933}, {"member": "MoCl5(hmds) (X = hmds, bis(trimethylsilyl)amido)", "PBE0-D3(BJ)": 1.861}, {"member": "MoCl5(OH) (X = OH, hydroxo)", "PBE0-D3(BJ)": 1.834}, {"member": "MoCl5(OMe) (X = OMe, methoxo)", "PBE0-D3(BJ)": 1.805}, {"member": "MoCl5(OEt) (X = OEt, ethoxo)", "PBE0-D3(BJ)": 1.8}, {"member": "MoCl5(OiPr) (X = OiPr, isopropoxo)", "PBE0-D3(BJ)": 1.789}, {"member": "MoCl5(OtBu) (X = OtBu, tert-butoxo)", "PBE0-D3(BJ)": 1.775}, {"member": "MoCl5(OSiMe3) (X = OSiMe3, trimethylsiloxo)", "PBE0-D3(BJ)": 1.787}, {"member": "MoCl5(SH) (X = SH, sulfanyl)", "PBE0-D3(BJ)": 2.35}, {"member": "MoCl5(SMe) (X = SMe, methanethiolato)", "PBE0-D3(BJ)": 2.332}]}]}